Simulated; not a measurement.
{"formula": "BaMgAgAl", "space_group": "R3m", "property": "electric field gradients and quadrupole couplings", "method": {"name": "r²SCAN", "program": "dft", "known_error": "In our tests on 74 crystals, 83 quadrupole couplings of various elements lay typically 10% from the measured ones, and within 25% four times in five, though small ones can be far off."}, "notes": ["The gradients are for atoms at rest. Vzz is the tensor's principal value of largest size. A coupling is the size of eQVzz/h, for the isotope's tabulated quadrupole moment Q (Stone, IAEA, INDC(NDS)-0833, 2021)."], "caution": "Some of these results are doubtful; see the notes after them.", "values": {"sites": {"Ba": {"Vzz_1e21_V_per_m2": -12.8, "asymmetry": 0.0, "isotope": "137Ba", "quadrupole_coupling_size_MHz": 73.1, "highest_NQR_line_MHz": 36.6}, "Mg": {"Vzz_1e21_V_per_m2": 2.9, "asymmetry": 0.0, "isotope": "25Mg", "quadrupole_coupling_size_MHz": 14.0, "highest_NQR_line_MHz": 4.19}, "Ag": {"Vzz_1e21_V_per_m2": 13.6, "asymmetry": 0.0}, "Al": {"Vzz_1e21_V_per_m2": 0.77, "asymmetry": 0.0, "Vzz_axis": "along c", "isotope": "27Al", "quadrupole_coupling_size_MHz": 2.72, "highest_NQR_line_MHz": 0.817}}}, "structure": {"cell": {"a": 4.764, "c": 18.041}, "sites": [["Ba", "3a", 0, 0, 0], ["Mg", "3a", 0, 0, 0.4944], ["Ag", "3a", 0, 0, 0.8161], ["Al", "3a", 0, 0, 0.1958]], "relaxed_in": "r²SCAN", "starting_structure": "a calculated one from the Alexandria database"}, "ground_state": {"method": "r²SCAN", "program": "dft", "energy_above_hull_meV_per_atom": 71, "magnetic_order": "none"}, "notes_on_the_results": {"notes": ["By Löwdin's projections, Al's p orbital along the axis of Vzz holds 0.99 electrons, and the two across it 1.04 each on average. These counts move charge from anions to cations, so they compare only between sites with like neighbours, and to about 0.03 electron. In our tests an imbalance of under 0.2 electron followed the gradient poorly.", "At Ba, Mg and Ag, a coarser mesh of k-points may change the gradient by up to a quarter, or by 0.04 × 10²¹ V/m² where it is small."]}, "run_times": {"this_property": ["r²SCAN single point with electric field gradients, 2 runs (4 atoms): 12 s (4,000 k-points) and 23 s (8,640 k-points) on 16 vCPUs (AMD EPYC).", "r²SCAN single point (4 atoms, 1,936 k-points): 36 s on 4 vCPUs (AMD EPYC).", "Together these used 12 vCPU-minutes."]}}